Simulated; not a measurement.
{"formula": "InRh3O6", "space_group": "Cmmm", "property": "altermagnetism and spin splitting", "method": {"name": "r²SCAN", "program": "dft", "known_error": "Its classing of a given order agreed with a second analysis for all 137 antiferromagnets in our tests, so it is as sure as the calculated order and structure."}, "notes": ["These values belong to the calculated collinear order, which may well not be the real one, and another order would have others.", "The remaining notes are on the crystal's structure and ground state.", "Without a U, r²SCAN can turn an insulating oxide or halide with moments into a metal.", "r²SCAN can give a metal moments that are too large, or that the real one lacks, and can choose the wrong order."], "caution": "The crystal's structure or ground state is in some doubt; see the notes after the results.", "values": {"is_altermagnet": false, "largest_spin_moment_within_a_sphere_μB": 0.62}, "structure": {"cell": {"a": 7.108, "b": 10.045, "c": 3.16}, "sites": [["In", "2a", 0, 0, 0], ["Rh", "2b", 0.5, 0, 0], ["Rh", "4f", 0.25, 0.25, 0.5], ["O", "4j", 0, 0.1511, 0.5], ["O", "8p", 0.2019, 0.3697, 0]], "relaxed_in": "r²SCAN", "starting_structure": "a calculated one from the Alexandria database"}, "ground_state": {"method": "r²SCAN", "program": "dft", "energy_above_hull_meV_per_atom": 9, "magnetic_order": "antiferromagnetic"}, "notes_on_the_results": {"notes": ["In the calculated order, spins are opposed in half of the Rh1–Rh1 pairs at 3.16 Å. An element's sites are numbered as they come in the structure. The real crystal's pattern can be another.", "It isn't an altermagnet, since a translation takes one spin's atoms to the other's, which makes the two spins' bands the same at every k-point. None of the orders that were searched is one.", "The remaining notes are on the crystal's structure and ground state.", "The ground state leaves out spin–orbit coupling, which is strong on Rh, and can change or remove the moments, and with them the order and any gap."]}}